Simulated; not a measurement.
{"conductor": "CuAl2 (θ phase)", "space_group": "I4/mcm (140)", "shape": "a free-standing (100) film with both faces ending in Al that, as cut, lies 1.09 Å above the next layer, of Al", "atoms_in_the_bare_cut's_repeat": "Al16Cu6", "cover_on_the_upper_face": "H", "nominal_thickness_nm_at_r²SCAN's_lattice": 1.1, "series": ["The (100) films of CuAl2 (θ phase) with both faces ending in Al that, as cut, lies 1.09 Å above the next layer, of Al, with H on the upper face", "Covers on the 1.10 nm (100) film of CuAl2 (θ phase) with both faces ending in Al that, as cut, lies 1.09 Å above the next layer, of Al"], "about": "The ballistic conductance counts the channels that are open along the current, with the atoms at rest. It's the most that this perfect periodic structure could pass, with ideal contacts, and isn't a resistivity: a real line conducts far less once it's longer than a mean free path, and roughness can scatter its surface's states most.", "method": "Plane-wave PAW DFT in VASP, in r²SCAN, PBEsol and RPBE, at 450 eV, with the datasets H, Al and Cu, about 13 Å of vacuum and no dipole correction. The structure is r²SCAN's, and in PBEsol and RPBE it's scaled evenly to that method's own bulk volume, without being relaxed again. The self-consistent run, which gives the work function, has a Gaussian smearing of 0.06 eV, and k-points that span 60 Å or more. In its fixed potential we took the bands and their slopes at 80 k-points in r²SCAN. Our own script then continued each level linearly across its cell of that mesh, found the chemical potential at 300 K, and averaged the number of open channels over the electrons' energies. The bulk's values are calculated likewise, along the same direction. The nominal thickness is that of a layer that holds the conductor's atoms at the bulk's mean volume for an atom. The adsorption energy is over the bare film and half of a molecule of H2, at 0 K and with no zero-point energy, so a negative one binds. 1 fΩ m² is 10⁻¹⁵ Ω m², and one quantum is 77.5 µS.", "structure_found_by": "It's a flat cut through the crystal. It keeps r²SCAN's bulk lattice along its plane, in the shortest repeat. PBEsol relaxed all its atoms, both as cut and from a shaken start with no symmetry. The shaken one ended no lower, to within 7 meV, so r²SCAN then relaxed the other. Longer repeats and other packings weren't searched, so it needn't be the lowest form, and a real film might reconstruct or break up. One H atom in each repeat was then set on the upper face at 6 places in turn, and the whole film was shaken and relaxed in PBEsol. Those ended up to 0.23 eV apart, and r²SCAN relaxed the lowest, in any symmetry that it nearly had and that cost it no energy. It did the same for the next that was over 0.02 eV higher, and this is the lower of the two. Other coverages, other orders and starts beneath the face weren't tried. The cover has one atom in each repeat of the bare film, or 3.5 per nm². It's perfectly ordered, so it changes the bands but scatters nothing. Its atoms lie 4.8 Å apart, in rows that are 6.0 Å apart and run at 0° to [001] and 90° to [010]. r²SCAN's relaxation has 0.1 eV of smearing, and k-points that span 40 Å or more. With those it also tried a start with parallel moments and one with mixed signs. No moment of 0.1 μB stayed that lowers the cell by 3 meV, so the final runs start with no spin.", "tests": "Our sums gave free electrons' exact conductance within 1% in one, two and three dimensions, but they can miscount at a node or a small gap, usually upwards, unless the mesh there is very fine. Several metals' bulk conductances are within about 1% of those that a second code, our DFT code, gave by another method, and CoSi's and CuAl2's within 3%. A finer mesh moved most tested bulks' by at most about 1%. In seven films, of Cu, Ru, Mo, NiAl, MoP, CoSi and NbAs, a cutoff of 600 eV, 5 Å more vacuum, denser k-points or a finer mesh for the bands moved r²SCAN's conductance by at most 1.1%, its excess energy by 0.4% and its work function by 0.03 eV (0.7%). ", "lab_check": "The conductance hasn't been checked against measurements. The work functions missed our check, on 24 clean faces of ten elements, in films of 1.5 nm or more, against Derry, Kern and Worth's recommended values (as arXiv:1902.07811 quotes them). On average r²SCAN's were 0.28 eV (5.9%) off, PBEsol's 0.20 eV (4.2%) and RPBE's 0.41 eV (8.7%), mostly too low, where our mark was 5%. Their changes between faces were 38 to 43% off, against a mark of 35%, though about 89% had the right sign.", "doubts": ["Some of these results are doubtful; see the notes after them."], "results": {"r²SCAN": {"ballistic_conductance_along": {"[001]": {"in_quanta_of_2e2_over_h_per_nm_of_width": 11.3, "per_area_of_the_cross_section_per_fOhm_m2": 0.796, "the_bulk's_per_fOhm_m2": 1.11, "over_the_bulk's": 0.714, "over_the_bare_film's": 0.849, "quanta_with_the_chemical_potential_shifted_by_eV": {"-0.2": 11.1, "-0.1": 11.9, "+0.1": 10.1, "+0.2": 9.75}, "conductivity_over_the_bulk's_if_all_states_had_one_lifetime": 0.543}, "[010]": {"in_quanta_of_2e2_over_h_per_nm_of_width": 9.82, "per_area_of_the_cross_section_per_fOhm_m2": 0.693, "the_bulk's_per_fOhm_m2": 0.928, "over_the_bulk's": 0.746, "over_the_bare_film's": 0.844, "quanta_with_the_chemical_potential_shifted_by_eV": {"-0.2": 9.46, "-0.1": 10.1, "+0.1": 8.9, "+0.2": 9.29}, "conductivity_over_the_bulk's_if_all_states_had_one_lifetime": 0.559}}, "density_of_states_at_the_chemical_potential_per_eV_and_atom_of_the_conductor": 0.343, "the_bulk's_density_of_states": 0.309, "mean_of_the_two_faces'_work_functions_eV": 4.63, "adsorption_energy_eV_per_atom": -0.25}, "PBEsol": {"lengths_scaled_by": 1.0025, "ballistic_conductance_along": {"[001]": {"in_quanta_of_2e2_over_h_per_nm_of_width": 11.8, "per_area_of_the_cross_section_per_fOhm_m2": 0.826, "the_bulk's_per_fOhm_m2": 1.14, "over_the_bulk's": 0.723, "over_the_bare_film's": 0.816, "quanta_with_the_chemical_potential_shifted_by_eV": {"-0.2": 11.6, "-0.1": 12.3, "+0.1": 10.7, "+0.2": 10.2}, "conductivity_over_the_bulk's_if_all_states_had_one_lifetime": 0.549}, "[010]": {"in_quanta_of_2e2_over_h_per_nm_of_width": 9.84, "per_area_of_the_cross_section_per_fOhm_m2": 0.692, "the_bulk's_per_fOhm_m2": 0.954, "over_the_bulk's": 0.725, "over_the_bare_film's": 0.774, "quanta_with_the_chemical_potential_shifted_by_eV": {"-0.2": 10.1, "-0.1": 10.4, "+0.1": 9.15, "+0.2": 9.29}, "conductivity_over_the_bulk's_if_all_states_had_one_lifetime": 0.545}}, "density_of_states_at_the_chemical_potential_per_eV_and_atom_of_the_conductor": 0.364, "the_bulk's_density_of_states": 0.327, "mean_of_the_two_faces'_work_functions_eV": 4.58, "adsorption_energy_eV_per_atom": -0.15}, "RPBE": {"lengths_scaled_by": 1.0202, "ballistic_conductance_along": {"[001]": {"in_quanta_of_2e2_over_h_per_nm_of_width": 11.7, "per_area_of_the_cross_section_per_fOhm_m2": 0.808, "the_bulk's_per_fOhm_m2": 1.13, "over_the_bulk's": 0.716, "over_the_bare_film's": 0.808, "quanta_with_the_chemical_potential_shifted_by_eV": {"-0.2": 12.0, "-0.1": 12.3, "+0.1": 10.8, "+0.2": 10.1}, "conductivity_over_the_bulk's_if_all_states_had_one_lifetime": 0.543}, "[010]": {"in_quanta_of_2e2_over_h_per_nm_of_width": 9.64, "per_area_of_the_cross_section_per_fOhm_m2": 0.666, "the_bulk's_per_fOhm_m2": 0.943, "over_the_bulk's": 0.706, "over_the_bare_film's": 0.756, "quanta_with_the_chemical_potential_shifted_by_eV": {"-0.2": 10.1, "-0.1": 10.1, "+0.1": 9.3, "+0.2": 9.09}, "conductivity_over_the_bulk's_if_all_states_had_one_lifetime": 0.533}}, "density_of_states_at_the_chemical_potential_per_eV_and_atom_of_the_conductor": 0.372, "the_bulk's_density_of_states": 0.335, "mean_of_the_two_faces'_work_functions_eV": 4.48, "adsorption_energy_eV_per_atom": -0.18}}, "agreement_on_the_conductance_per_area": {"[001]": {"range_across_methods_as_percent_of_their_mean": 4, "it_is": "below the bulk's in every method"}, "[010]": {"range_across_methods_as_percent_of_their_mean": 4, "it_is": "below the bulk's in every method"}}, "inside_the_film": {"about": "In r²SCAN. The shares of the conductance along [001] weigh each state by its projections on the atoms' spheres, which favour d orbitals.", "layers": 11, "spacings_of_the_top_layers_in_the_bulk_and_here_A": [[1.089, 0.939], [0.954, 0.845], [0.954, 1.05]], "the_cover": {"atoms_per_nm2": 3.5, "height_over_the_conductor's_highest_atom_A": 1.56, "bonds_within_1.25_times_its_shortest_A": {"Al": [1.59]}, "percent_of_the_conductance": 0.4}, "percent_of_the_conductance_by_layer_from_the_top": [["Al2", 6.1], ["Al2", 6.4], ["Cu2", 15.0], ["Al2", 5.3], ["Al2", 6.3], ["Cu2", 16.2], ["Al2", 6.5], ["Al2", 6.5], ["Cu2", 17.1], ["Al2", 7.4], ["Al2", 6.9]]}, "structure_in_r²SCAN": {"repeat_A": [[4.7938, 0.0, 0.0], [0.0, 5.995, 0.0]], "currents'_directions": {"[001]": [1.0, 0.0, 0.0], "[010]": [0.0, -1.0, 0.0]}, "atoms_A": [["Al", 4.791, 0.849, 7.659], ["Al", 2.394, 4.961, 7.677], ["Al", 2.394, 1.992, 8.455], ["Al", 4.791, 3.893, 8.484], ["Cu", 3.59, 5.947, 9.697], ["Cu", 5.993, 5.947, 9.697], ["Al", 2.394, 3.873, 10.476], ["Al", 4.791, 2.024, 10.488], ["Al", 4.791, 5.008, 11.679], ["Al", 2.394, 0.926, 11.679], ["Cu", 5.992, 2.982, 12.539], ["Cu", 3.591, 2.982, 12.539], ["Al", 4.791, 0.972, 13.546], ["Al", 2.394, 5.014, 13.573], ["Al", 2.394, 2.058, 14.562], ["Al", 4.791, 4.029, 14.559], ["Cu", 3.6, 6.057, 15.61], ["Cu", 5.983, 6.057, 15.61], ["Al", 2.394, 4.001, 16.401], ["Al", 4.791, 2.161, 16.509], ["Al", 4.791, 4.834, 17.46], ["Al", 2.394, 1.462, 17.328], ["H", -0.003, 5.173, 19.017]]}, "notes_on_the_results": {"doubts": ["An atom moved by 0.6 Å from the bare film, so this has partly rebuilt itself, and may no longer have the named faces or the crystal's packing."]}, "run_times": ["r²SCAN relaxation of a bulk crystal, in VASP, 4 runs (1 to 6 atoms): 12 to 274 s each on 16 vCPUs (AMD EPYC).", "r²SCAN bands of a bulk crystal, in VASP (6 atoms): 454 s on 32 vCPUs (AMD EPYC).", "PBEsol relaxation of a bulk crystal, in VASP, 4 runs (1 to 6 atoms): 6 to 126 s each on 16 vCPUs (AMD EPYC).", "PBEsol bands of a bulk crystal, in VASP (6 atoms): 163 s on 32 vCPUs (AMD EPYC).", "RPBE relaxation of a bulk crystal, in VASP, 4 runs (1 to 6 atoms): 6 to 134 s each on 16 vCPUs (AMD EPYC).", "RPBE bands of a bulk crystal, in VASP (6 atoms): 176 s on 32 vCPUs (Intel Xeon).", "PBEsol relaxation of a film, in VASP, 10 runs (22 to 23 atoms): 94 to 977 s each on 32 vCPUs (AMD EPYC, Intel Xeon).", "r²SCAN relaxation of a film, in VASP, 3 runs (22 to 23 atoms): 525 to 1,713 s each on 32 vCPUs (AMD EPYC, Intel Xeon).", "r²SCAN single point of a film, in VASP, 7 runs (22 to 23 atoms): 546 to 1,362 s each on 32 vCPUs (AMD EPYC, Intel Xeon).", "r²SCAN bands of a film, in VASP, 2 runs (22 to 23 atoms): 1,204 to 1,450 s each on 32 vCPUs (AMD EPYC, Intel Xeon).", "r²SCAN single point of a bulk crystal, in VASP, 2 runs (1 to 6 atoms): 20 to 670 s each on 16 vCPUs (AMD EPYC, Intel Xeon).", "PBEsol bands of a film, in VASP, 2 runs (22 to 23 atoms): 561 to 630 s each on 32 vCPUs (Intel Xeon).", "PBEsol single point of a bulk crystal, in VASP, 2 runs (1 to 6 atoms): 5 to 186 s each on 16 vCPUs (AMD EPYC, Intel Xeon).", "RPBE bands of a film, in VASP, 2 runs (22 to 23 atoms): 632 to 762 s each on 32 vCPUs (AMD EPYC, Intel Xeon).", "RPBE single point of a bulk crystal, in VASP, 2 runs (1 to 6 atoms): 37 to 221 s each on 16 vCPUs (AMD EPYC).", "PBEsol relaxation of a film, in VASP, which ended unfinished, 3 runs (23 atoms): 1,768 to 2,452 s each on 32 vCPUs (AMD EPYC).", "r²SCAN relaxation of a molecule, in VASP, 2 runs (2 atoms): 26 to 31 s each on 16 vCPUs (AMD EPYC).", "r²SCAN single point of a molecule, in VASP (2 atoms): 12 s on 16 vCPUs (AMD EPYC).", "PBEsol single point of a film, in VASP (22 atoms): 187 s on 32 vCPUs (AMD EPYC).", "PBEsol relaxation of a molecule, in VASP, 2 runs (2 atoms): 6 to 11 s each on 16 vCPUs (AMD EPYC, Intel Xeon).", "PBEsol single point of a molecule, in VASP (2 atoms): 7 s on 16 vCPUs (AMD EPYC).", "RPBE single point of a film, in VASP (22 atoms): 163 s on 32 vCPUs (AMD EPYC).", "RPBE relaxation of a molecule, in VASP, 2 runs (2 atoms): 6 to 25 s each on 16 vCPUs (AMD EPYC).", "RPBE single point of a molecule, in VASP (2 atoms): 8 s on 16 vCPUs (AMD EPYC)."]}